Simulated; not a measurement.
{"formula": "La2CoRuAl6", "space_group": "Fm-3m", "property": "magnetic ground state among collinear orders", "method": {"name": "r²SCAN", "program": "dft", "known_error": "On metals of V to Ni other than oxides and halides in our tests, it told rightly whether a magnet has a net moment or is an antiferromagnet in 82 of 96, made strong magnets' net moments 14% too large on average, and gave moments to 13 of 22 that have no magnetic order. Its competing phases and elements may have used any of our builds. Put on one zero, their energies agreed within 0.13 meV per atom in nine of ten, but about one magnetic run in fifty ended in another state."}, "notes": ["The moments are spins alone, and a site's is that within a sphere whose radius is about 0.4 of its atom's shortest bond.", "The polarisation is averaged over about 0.1 eV.", "Moments that are too large can reverse the polarisation's sign, as they do in iron.", "r²SCAN puts the magnetic metals Cr, Fe and Co too low in energy beside many of their compounds, so one that has been made can seem unstable, most of all where that element is among its competing phases.", "In our tests r²SCAN made most magnetic metals' net moments too large, a few by over half. A weak moment can be several times too large, and even a large one may not be real."], "caution": "Some of these results are doubtful; see the notes after them.", "structure": {"cell": {"a": 9.267}, "sites": [["La", "8c", 0.25, 0.25, 0.25], ["Co", "4a", 0, 0, 0], ["Ru", "4b", 0.5, 0.5, 0.5], ["Al", "24e", 0.2436, 0, 0]], "relaxed_in": "r²SCAN", "starting_structure": "a calculated one from the Alexandria database"}, "values": {"magnetic_order": "ferromagnetic", "kind_of_order_is_decided_in_this_method": false, "net_moment_μB_per_formula_unit": 0.35, "magnetisation_T": 0.021, "site_moments_μB": {"Co": 0.16, "Ru": 0.07}, "spin_polarisation_at_fermi_level_percent": 19, "list_of_orders": [{"order": "parallel spins", "energy_meV_per_magnetic_atom": 0}, {"order": "spins opposed in half of the Co–Co pairs at 6.55 Å (0.3 μB on Co)", "energy_meV_per_magnetic_atom": 0.7}, {"order": "spins opposed in 2/3 of the Co–Co pairs at 6.55 Å (0.3 μB on Co)", "energy_meV_per_magnetic_atom": 0.9}, {"order": "no moments", "energy_meV_per_magnetic_atom": 2.1}]}, "ground_state": {"method": "r²SCAN", "program": "dft", "energy_above_hull_meV_per_atom": 117}, "notes_on_the_results": {"notes": ["By their coarse meshes of k-points, the list's energies can be several meV off.", "The magnetic order is undecided, since the lowest states are too close to rank with confidence. One of them has opposed spins and no net moment, and the values are for another. DFT often gives a metal weak moments that the real one lacks, so this one's may not be real.", "This is the lowest state found from four collinear starts. The list's distances and energies, per Co, are from rougher runs with fewer k-points, on the structure relaxed from parallel spins. With the full k-points, and relaxed only where that promised a gain, the best other state lies 1.2 meV per Co higher."]}}